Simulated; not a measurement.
{"formula": "YAlSe3", "space_group": "Ama2", "property": "Bader charges", "method": {"name": "r²SCAN+rVV10, with Bader's analysis of the density", "program": "our DFT code", "known_error": "In our tests on over 100 crystals, our DFT code's and VASP's mean charges of an element differed by 0.01 e in the median, and by about 0.3 e at most, in perchlorates, where our DFT code's match a calculation with all the electrons."}, "notes": ["Sites are numbered by element in the order of the structure's list, and are given only where an element's atoms differ by 0.05 e or more.", "A Bader charge is not an oxidation state: in a salt it's usually smaller, and in an alloy it also counts how the atoms share the space.", "Our own script averages the atoms' charges, and gives any maximum of the density on a bond between two like atoms of a non-metal or metalloid to those atoms.", "The remaining notes are on the crystal's structure and ground state.", "The gap in r²SCAN+rVV10 is typically 20 to 30% too narrow, by our tests."], "caution": "The crystal's structure or ground state is in some doubt; see the notes after the results.", "structure": {"cell": {"a": 4.005, "b": 21.856, "c": 6.589}, "sites": [["Y", "4b", 0.25, 0.1692, 0], ["Al", "4b", 0.25, 0.3805, 0.0677], ["Se", "4b", 0.25, 0.0718, 0.7078], ["Se", "4b", 0.25, 0.2807, 0.2311], ["Se", "4b", 0.25, 0.3914, 0.7138]], "relaxed_in": "r²SCAN+rVV10", "starting_structure": "a calculated one from the Alexandria database"}, "values": {"mean_charges_e": {"Y": 1.98, "Al": 2.22, "Se": -1.4}, "charges_of_unlike_sites_e": {"Se1": -1.4, "Se2": -1.43, "Se3": -1.36}, "mean_basin_volumes_Å3": {"Y": 15.1, "Al": 6.5, "Se": 39.3}}, "ground_state": {"method": "r²SCAN+rVV10", "program": "our DFT code", "energy_above_hull_meV_per_atom": 35, "magnetic_order": "none"}, "notes_on_the_results": {"notes": ["The basins leave out 3% of the cell, where the density is under 0.001 electrons per bohr³.", "The remaining notes are on the crystal's structure and ground state.", "Another structure of this formula, one from Alexandria in space group Pm, lies 10 meV per atom below the crystal."]}, "run_times": {"this_property": ["Our DFT code, r²SCAN+rVV10 single point with Bader charges (10 atoms, 144 k-points): 47 s on 4 vCPUs (AMD EPYC)."]}}